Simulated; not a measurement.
{"formula": "Rb2RuBr4F2", "space_group": "C2/m", "property": "refractive index and optical absorption", "method": {"name": "r²SCAN+rVV10 by independent particles, moved to HSE06's gap, without excitons, local fields, phonons or spin–orbit coupling", "program": "dft", "known_error": "We have no test on magnets, and in our tests on 54 other crystals with direct gaps over 1.2 eV, it missed the refractive index measured below the gap by 3% on average."}, "notes": ["The onsets share the error of HSE06's gap. In our one test on a magnet of a 4d or 5d metal HSE06's gap was about 2 eV wider than the measured one, and in 44 magnetic insulators of 3d metals it missed by 0.7 eV on average.", "The remaining notes are on the crystal's structure and ground state.", "Without a U, the gap in r²SCAN+rVV10 of a compound with moments on an open d shell can be several times too narrow.", "r²SCAN+rVV10 can choose the wrong magnetic order, or give one to a crystal that really has none."], "caution": "Some of these results are doubtful; see the notes after them.", "structure": {"cell": {"a": 11.826, "b": 7.335, "c": 7.286, "beta": 128.03}, "sites": [["Rb", "4i", 0.2506, 0, 0.6971], ["Ru", "2a", 0, 0, 0], ["Br", "8j", 0.034, 0.2411, 0.794], ["F", "4i", 0.1991, 0, 0.2515]], "relaxed_in": "r²SCAN+rVV10", "starting_structure": "a calculated one from the Alexandria database"}, "values": {"refractive_index_at_long_wavelengths": 1.87, "electronic_permittivity": 3.48, "refractive_index_at_589_nm": 1.94, "refractive_index_at_589_nm_by_polarisation": {"at 48° from a": 1.75, "along b": 2.02, "at 10° from c": 2.04}, "birefringence_at_long_wavelengths": 0.223, "birefringence_at_589_nm": 0.286, "abbe_number": null, "onset_of_direct_absorption_at_1_per_μm_eV": 3.21, "onset_above_band_gap_eV": 0.93, "onset_of_direct_absorption_at_10_per_μm_eV": 3.34, "direct_absorption_at_589_nm_per_μm": 0, "efficiency_of_an_ideal_solar_cell_0.5_μm_thick_by_direct_absorption_percent": 5.6}, "ground_state": {"method": "r²SCAN+rVV10", "program": "dft", "energy_above_hull_meV_per_atom": 20, "magnetic_order": "antiferromagnetic"}, "notes_on_the_results": {"notes": ["Every transition is moved up by 1.41 eV, which makes the least direct gap 2.29 eV, as in HSE06. That is also its band gap.", "The transition across r²SCAN+rVV10's least direct gap is forbidden or nearly so: its Kane energy 2|p|²/m is under 0.01 eV. The first transition at that point whose mean Kane energy is 1 eV or more lies 2.69 eV higher.", "Direct absorption that is under 1 per μm, but can still matter in a thick piece, begins at the least direct gap of 2.29 eV.", "Some polarisation reaches 1 per μm at 2.38 eV, but from 2.63 to 3.19 eV none does, and only at 3.28 eV do they all. The first polarisation lies along c and the last at 61° from a, 67° apart. In between, the strongest absorption falls back to 0.07 per μm, at 2.80 eV.", "Up to 9 eV, the mean ε₂, smoothed by 0.1 eV, has peaks of 0.83 at 3.4 eV, 3.3 at 5.3 eV and 3.7 at 6.5 eV.", "The mean index rises by 0.0543 from 656 to 486 nm, for an Abbe number of 17.4, which doesn't count, since the crystal absorbs at or near those wavelengths.", "Sunlight (AM1.5G) offers 9.2 mA/cm² above the band gap of 2.29 eV, of which a film 500 nm thick on a mirror, with no reflection at its front, absorbs 3.1. With only the radiative loss of a perfect absorber with that gap, a film's efficiency would be 5.6%. That is as uncertain as the absorption near the edge.", "The shift exceeds the gap that it corrects, so the strength of the absorption near the edge is uncertain. Where that absorption is strong, the index is uncertain too, even at long wavelengths. In a magnet one shift for all transitions is crude, and those within an ion's own shell, which colour many such crystals, are missing.", "A weaker band lies below the main absorption, and the onset at 1 per μm may be either's.", "The remaining notes are on the crystal's structure and ground state.", "The ground state leaves out spin–orbit coupling, which is strong on Ru, and can change or remove the moments, and with them the order and any gap."]}, "run_times": {"this_property": ["HSE06 single point with band energies (18 atoms, 18 k-points, bands at 6 k-points, spin-polarised): 27 s on 16 vCPUs (AMD EPYC).", "r²SCAN+rVV10 single point with independent-particle optics (18 atoms, 72 k-points, 175 bands, k·p interpolation between the k-points, spin-polarised): 1.8 min on 16 vCPUs (Intel Xeon).", "r²SCAN+rVV10 single point with independent-particle optics (18 atoms, 72 k-points, 1 k-point for the optics, 38 empty bands, spin-polarised): 47 s on 16 vCPUs (Intel Xeon).", "Together these used 49 vCPU-minutes."]}}